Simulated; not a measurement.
{"formula": "Sc2Co2Ga3", "space_group": "C2/m", "property": "relaxed structure and formation energy", "method": {"name": "r²SCAN", "program": "dft", "known_error": "On magnetic metals in our tests, it missed measured formation enthalpies by 0.08 eV per atom and volumes by 2% on average. Its competing phases and elements may have used any of our builds. Put on one zero, their energies agreed within 0.13 meV per atom in nine of ten, but about one magnetic run in fifty ended in another state."}, "notes": ["A learned potential took the relaxation's first steps, and DFT finished it. No distortion of lower symmetry was looked for, except any that an order of spins or orbitals brings, so the crystal may be unstable against one.", "The hull is built from a list of measured and predicted phases of these elements, in the same method. Most of those were relaxed by a learned potential and then loosely by DFT, which in a few left the potential's cell as it was.", "In our tests the cohesive energies of 22 transition metals missed by 0.4 eV per atom on average, and a compound carries its elements' errors in proportion.", "The states at the Fermi level are averaged over about 0.1 eV.", "A label such as Ga1 counts that element's sites, in the structure's order.", "The formation energy is relative to hcp Sc (ferromagnetic in r²SCAN, unlike the real metal; the moments lower that metal by about 40 meV per Sc atom), ferromagnetic fcc Co (lower in r²SCAN than its usual form) and α-Ga.", "Our list of phases has no other structure of this formula, so none was compared.", "r²SCAN puts the magnetic metals Cr, Fe and Co too low in energy beside many of their compounds, so one that has been made can seem unstable, most of all where that element is among its competing phases. In our tests, the formation energies of CoSb, Co₂P, Zr₂Co, HfCo₂, FeGe, FeSi and Cr₃Si lay about 0.1 to 0.2 eV per atom above measured ones, but those of Pt's alloys with Cr or Fe (CrPt₃, FePt, FePt₃ and Fe₃Pt) lay about as far below."], "caution": "Some of these results are doubtful; see the notes after them.", "values": {"formation_energy_eV_per_atom": -0.475, "energy_above_hull_meV_per_atom": 54, "cohesive_energy_eV_per_atom": 4.19, "band_gap_eV": 0.0, "states_at_fermi_level_per_eV_per_atom": 0.47, "unenhanced_sommerfeld_coefficient_mJ_per_K2_per_mol_of_atoms": 1.1, "density_g_per_cm3": 6.44, "volume_Å3_per_atom": 15.37, "magnetic_order": "antiferromagnetic", "kind_of_order_is_decided_in_this_method": true, "net_moment_μB_per_formula_unit": 0.0, "dimensions_of_bonding": 3, "is_polar": false, "nearest_neighbours_Å": {"Co–Ga": 2.4, "Sc–Co": 2.65}, "neighbours": {"Sc": "4 Co (1 at 2.65, 1 at 2.76 and 2 at 2.77 Å), 8 Ga at 2.87 to 3.13 Å and 3 Sc (2 at 3.35 and 1 at 3.60 Å)", "Co": "5 Ga (2 at 2.40, 1 at 2.45 and 2 at 2.56 Å), 4 Sc (1 at 2.65, 1 at 2.76 and 2 at 2.77 Å) and 1 Co at 2.75 Å", "Ga1": "4 Co at 2.40 Å, 2 Ga at 2.68 Å and 6 Sc (2 at 2.97 and 4 at 3.04 Å) [distorted icosahedron]", "Ga2": "3 Co (1 at 2.45 and 2 at 2.56 Å), 4 Ga (1 at 2.68 and 3 at 2.78 Å) and 5 Sc (2 at 2.87, 1 at 2.93 and 2 at 3.13 Å)"}, "lowest_mixture_of_other_formulas": [{"formula": "Sc3CoGa5", "space_group": "P-62m", "share_of_atoms": 0.735, "formation_energy_eV_per_atom": -0.651, "structure_is_by_analogy": true}, {"formula": "Co", "share_of_atoms": 0.143}, {"formula": "Sc2Co3Ga", "space_group": "P6_3/mmc", "share_of_atoms": 0.122, "formation_energy_eV_per_atom": -0.416, "structure_is_from": "OQMD"}], "energy_above_that_mixture_meV_per_atom": 54}, "structure": {"cell": {"a": 9.192, "b": 3.926, "c": 6.482, "beta": 113.11}, "sites": [["Sc", "4i", 0.3511, 0, 0.2191], ["Co", "4i", 0.3672, 0, 0.8033], ["Ga", "2a", 0, 0, 0], ["Ga", "4i", 0.1339, 0, 0.4499]], "relaxed_in": "r²SCAN", "before_relaxation": {"source": "a calculated one from the Alexandria database", "space_group": "C2/m", "cell": {"a": 9.228, "b": 3.954, "c": 6.517, "beta": 112.66}, "sites": [["Sc", "4i", 0.3511, 0, 0.2178], ["Co", "4i", 0.3657, 0, 0.803], ["Ga", "2a", 0, 0, 0], ["Ga", "4i", 0.1326, 0, 0.4503]]}}, "notes_on_the_results": {"notes": ["The relaxed crystal is itself among the listed phases, one from Alexandria.", "DFT often gives a metal weak moments that the real one lacks, so this one's may not be real."]}, "run_times": {"relaxation_and_ground_state": ["The learned potential PET-OMat, first guess at the structure, which DFT may not use (7 atoms): 9 s on 4 vCPUs (AMD EPYC).", "r²SCAN single point, 6 runs (7 atoms): from 9 s (450 k-points, light settings) to 15 s (100 k-points, spin-polarised) on 4 vCPUs (AMD EPYC), summing to 71 s.", "r²SCAN single point, 14 runs: from 8 s (7 atoms, 864 k-points) to 46 s (14 atoms, 240 k-points, spin-polarised, light settings) on 16 vCPUs (AMD EPYC), summing to 5.3 min.", "r²SCAN relaxation, 3 runs (7 atoms): from 11 s (400 k-points, 5 steps) to 57 s (864 k-points, spin-polarised, 6 steps) on 16 vCPUs (AMD EPYC), summing to 80 s.", "r²SCAN single point with band energies (7 atoms, 864 k-points, bands at 514 k-points, spin-polarised): 53 s on 16 vCPUs (AMD EPYC).", "Together these used 2.1 vCPU-hours."]}}